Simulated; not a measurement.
{"formula": "GdCI", "space_group": "C2/m", "property": "relaxed structure and formation energy", "method": {"name": "r²SCAN+rVV10", "program": "dft", "known_error": "On layered crystals in our tests, it missed measured formation enthalpies by 0.08 eV per atom and volumes by 1.9% on average. Its competing phases and elements may have used any of our builds. Put on one zero, their energies agreed within 0.13 meV per atom in nine of ten, but about one magnetic run in fifty ended in another state."}, "notes": ["A learned potential took the relaxation's first steps, and DFT finished it. No distortion of lower symmetry was looked for, except any that an order of spins or orbitals brings, so the crystal may be unstable against one.", "The values with spin–orbit coupling rest on a further run, with no atom moved and the spins started along c. All the others leave it out.", "The hull is built from a list of measured and predicted phases of these elements, in the same method. Most of those were relaxed by a learned potential and then loosely by DFT, which in a few left the potential's cell as it was.", "The states at the Fermi level are averaged over about 0.1 eV.", "Our list of phases has no other structure of this formula, so none was compared.", "A non-collinear magnetic order, of which none was calculated, may be lower.", "Without a U, r²SCAN+rVV10 can turn an insulating oxide or halide with moments into a metal."], "caution": "Some of these results are doubtful; see the notes after them.", "structure": {"cell": {"a": 7.299, "b": 3.943, "c": 10.513, "beta": 93.78}, "sites": [["Gd", "4i", 0.1437, 0, 0.1332], ["C", "4i", 0.4234, 0, 0.03], ["I", "4i", 0.1742, 0, 0.6662]], "relaxed_in": "r²SCAN+rVV10", "before_relaxation": {"source": "a calculated one, made by putting other elements into a structure from the Materials Project or the Crystallography Open Database and relaxing it with the learned potential PET-OMat", "space_group": "C2/m", "cell": {"a": 7.353, "b": 3.964, "c": 11.393, "beta": 94.93}, "sites": [["Gd", "4i", 0.1512, 0, 0.1257], ["C", "4i", 0.4259, 0, 0.0294], ["I", "4i", 0.163, 0, 0.6876]]}}, "values": {"formation_energy_eV_per_atom": -1.037, "energy_above_hull_meV_per_atom": 0, "cohesive_energy_eV_per_atom": 5.52, "band_gap_eV": 0.0, "states_at_fermi_level_per_eV_per_atom": 0.21, "unenhanced_sommerfeld_coefficient_mJ_per_K2_per_mol_of_atoms": 0.5, "density_g_per_cm3": 6.52, "volume_Å3_per_atom": 25.16, "magnetic_order": "antiferromagnetic", "kind_of_order_is_decided_in_this_method": true, "net_moment_μB_per_formula_unit": 0.0, "formation_energy_with_spin_orbit_eV_per_atom": -1.028, "band_gap_with_spin_orbit_eV": 0.0, "states_at_fermi_level_with_spin_orbit_per_eV_per_atom": 0.21, "dimensions_of_bonding": 2, "is_polar": false, "nearest_neighbours_Å": {"C–C": 1.32, "Gd–C": 2.37, "Gd–I": 3.12}, "neighbours": {"Gd": "5 C (1 at 2.37, 2 at 2.64 and 2 at 2.72 Å), 3 I (2 at 3.12 and 1 at 3.24 Å) and 1 Gd at 3.39 Å", "C": "1 C at 1.32 Å and 5 Gd (1 at 2.37, 2 at 2.64 and 2 at 2.72 Å)", "I": "3 Gd (2 at 3.12 and 1 at 3.24 Å)"}, "lowest_mixture_of_other_formulas": [{"formula": "Gd7C3I10", "space_group": "P-1", "share_of_atoms": 0.513, "formation_energy_eV_per_atom": -1.343, "structure_is_by_analogy": true}, {"formula": "Gd2C2I", "space_group": "C2/c", "share_of_atoms": 0.385, "formation_energy_eV_per_atom": -0.831, "structure_is_by_analogy": true}, {"formula": "C", "share_of_atoms": 0.103}], "energy_above_that_mixture_meV_per_atom": -28}, "notes_on_the_results": {"notes": ["Through its 5 C and 3 I, Gd shares faces with 3 Gd, and edges with 8 Gd.", "The strongest bonds, judged by their lengths, form layers, and the shortest contact between those is I–I at 4.18 Å.", "The formation energy is relative to ferromagnetic hcp Gd, graphite and solid I₂.", "It has no gap, as the valence and conduction bands overlap, by at least 0.62 eV.", "With spin–orbit coupling it has no gap, as the valence and conduction bands overlap by at least 0.62 eV. Without it there is none, as they overlap by at least 0.62 eV. The two overlaps come from different k-points, so a change in them needn't all be the coupling's.", "r²SCAN+rVV10 can choose the wrong magnetic order in a metal."]}, "run_times": {"relaxation_and_ground_state": ["r²SCAN+rVV10 single point (6 atoms, 60 k-points, spin-polarised): 13 s on 4 vCPUs (Intel Xeon).", "r²SCAN+rVV10 single point, 20 runs (spin-polarised, light settings): from 4 s (6 atoms, 225 k-points) to 27 s (24 atoms, 60 k-points) on 16 vCPUs, summing to 3.8 min.", "r²SCAN+rVV10 relaxation, 8 runs (spin-polarised): from 9 s (6 atoms, 240 k-points, 2 steps) to 54 s (12 atoms, 150 k-points, 7 steps) on 16 vCPUs, summing to 4.4 min.", "r²SCAN+rVV10 single point with band energies, 3 runs (12 atoms, 320 k-points, spin-polarised): from 13 s (bands at 15 k-points) to 64 s (bands at 240 k-points) on 16 vCPUs, summing to 1.9 min.", "r²SCAN+rVV10 single point with density of states (12 atoms, 80 k-points, 640-point k-mesh for the density of states, spin-polarised): 31 s on 16 vCPUs (Intel Xeon).", "r²SCAN+rVV10+SOC single point with density of states (12 atoms, 80 k-points, 640-point k-mesh for the density of states): 2.8 min on 16 vCPUs (Intel Xeon).", "r²SCAN+rVV10+SOC single point with band energies (12 atoms, 80 k-points, bands at 13 k-points): 23 s on 16 vCPUs (AMD EPYC).", "Together these used 3.7 vCPU-hours."]}}